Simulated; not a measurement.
{"film": "amorphous In–Ga–Zn oxide (In:Ga:Zn = 1:2:1)", "defect": "none", "method": "Plane-wave PAW DFT in VASP 6.6.1, with the potentials In_d, Ga_d_GW, Zn, O and H, at 450 eV, in a periodic amorphous cell of about 72 metal atoms, made self-consistent at the one k-point (¼, ¼, ¼). Each run begins with a rough one in PBEsol, which in a charged cell gives a BRMIX warning, as it starts from neutral atoms. Every run is a single point at a structure that r²SCAN relaxed in our DFT code, in a cell that a learned potential had quenched. r²SCAN and LAK are meta-GGAs, and HSE06 is a screened hybrid. A quadrupole coupling, as NMR sees it, is C_Q = eQV_zz/h, where V_zz is the largest principal value in size of the electric field gradient at the nucleus, with the atoms at rest and no spin. η is that tensor's asymmetry, from 0 to 1, and near 1 the sign of C_Q means little. Q is 2.85783 for ²H, −25.58 for ¹⁷O, 772 for ¹¹⁵In, 107 for ⁷¹Ga and 122 for ⁶⁷Zn, in mb (Pyykkö, Mol. Phys. 116, 1328, 2018), the last good to 8%. The cores are frozen, so their polarisation is left out. Semicore r²SCAN frees the s and p shells under the metals' d shells, with their _sv_GW potentials at 520 eV. In, Ga and Zn count as bonded to O within 2.65, 2.35 and 2.5 Å, and to H within 2.45, 2.2 and 2.25, and H to O within 1.3.", "film's_making": "The film is modelled by 8 cubic, periodic and stoichiometric cells of 171 atoms, with no surface and no hydrogen of their own. A learned potential cooled each from a melt, at 10 K/ps from 1,900 to 700 K, at no pressure. r²SCAN relaxed the cells to zero pressure, though a cube keeps a shear stress of about 1 GPa, and aged them: it put a vacancy (neutral, and +2) or a proton at each O, or a hydride beside each metal atom, relaxed, undid that and relaxed again, and kept any form that was over 0.04 eV lower with no O–O or metal–metal bond. A wider search can still find lower ones. A sputtered or ALD film isn't made so, and its structure may differ.", "known_errors": "Against PySCF's r²SCAN with all electrons in 11 small molecules, the gradients at In, Ga and Zn were on average 10 to 12% too small with the usual potentials, and 2 to 4% with semicore ones, which free the next s and p shells. With either they were about 4% too small at O, and 3% too large at H. In four cells of amorphous InGaZnO₄, semicore potentials raised In's by 10%, Ga's by 9% and Zn's by 4%. No value here is corrected for that. In five defects' cells with the usual potentials, a cutoff of 600 eV or four k-points moved an element's in r²SCAN by under 1% on average. No larger cell was tried, and no second code has repeated a film.", "lab_check": "Against seven measured couplings of Zn, Ga and O in crystalline oxides and hydroxides, r²SCAN's median miss was 20%, which misses our bar of 15%, LAK's 20% and HSE06's 18%. r²SCAN's were 20 to 26% too small at three Ga, 43% at the one Zn, and up to 17% too large at three O. With semicore potentials, which we tried afterwards, its median miss was 18%. We found none at In or H, or in a film.", "series": "Quadrupole couplings: perfect cells of amorphous In–Ga–Zn oxide (In:Ga:Zn = 1:2:1)", "cell": {"name": "cell 5", "atoms": "In18 Ga36 Zn18 O99", "side_Å": 13.03, "film's_density_g/cm³": 5.66}, "¹¹⁵In": {"columns": "the atom (and its neighbours), its shortest and longest bonds in Å, C_Q in MHz in r²SCAN, LAK, HSE06 and semicore r²SCAN, and η in r²SCAN", "rows": ["0 (6 O) 2.10 2.35 -200 -197 -210 -209 0.64", "1 (5 O) 2.06 2.19 329 326 344 360 0.35", "2 (6 O) 2.09 2.36 238 237 248 258 0.46", "3 (5 O) 2.01 2.19 244 243 253 259 0.64", "4 (5 O) 2.06 2.24 -247 -245 -260 -273 0.59", "5 (6 O) 2.09 2.22 -124 -124 -131 -137 0.89", "6 (6 O) 2.10 2.41 -235 -233 -249 -251 0.09", "7 (5 O) 2.05 2.28 94 92 101 109 0.73", "8 (6 O) 2.07 2.38 255 254 268 272 0.74", "9 (5 O) 2.07 2.27 178 175 186 201 0.49", "10 (5 O) 2.08 2.19 274 270 288 300 0.84", "11 (7 O) 2.13 2.59 -198 -196 -209 -217 0.97", "12 (5 O) 2.08 2.32 -190 -188 -200 -216 0.90", "13 (6 O) 2.12 2.23 177 175 188 189 0.32", "14 (6 O) 2.10 2.32 229 228 240 259 0.29", "15 (5 O) 2.04 2.35 368 362 385 393 0.26", "16 (5 O) 2.00 2.39 409 403 429 447 0.93", "17 (5 O) 2.05 2.46 329 328 350 346 0.63"], "mean_size_of_C_Q_MHz": {"all": {"r²SCAN": 240, "LAK": 238, "HSE06": 252, "semicore r²SCAN": 261}, "the 10 with 5 O": {"r²SCAN": 266, "LAK": 263, "HSE06": 280, "semicore r²SCAN": 290}, "the 7 with 6 O": {"r²SCAN": 208, "LAK": 207, "HSE06": 219, "semicore r²SCAN": 225}}}, "⁷¹Ga": {"columns": "the atom (and its neighbours), its shortest and longest bonds in Å, C_Q in MHz in r²SCAN, LAK, HSE06 and semicore r²SCAN, and η in r²SCAN", "rows": ["18 (4 O) 1.83 1.88 17.4 17.3 18.0 18.7 0.66", "19 (5 O) 1.85 2.22 16.3 16.7 17.0 17.4 0.41", "20 (4 O) 1.81 1.90 24.8 24.8 25.7 26.7 0.61", "21 (4 O) 1.84 1.91 24.0 23.9 24.8 26.4 0.71", "22 (4 O) 1.81 1.86 -10.4 -10.4 -11.0 -11.6 0.79", "23 (5 O) 1.85 2.05 -21.3 -21.6 -22.3 -23.3 0.44", "24 (4 O) 1.84 1.98 23.7 24.1 24.6 25.3 0.24", "25 (4 O) 1.81 1.92 -12.1 -12.1 -12.6 -12.9 0.87", "26 (4 O) 1.80 1.92 22.5 22.6 23.1 24.7 0.81", "27 (4 O) 1.80 1.85 6.5 6.4 6.7 7.3 0.91", "28 (4 O) 1.82 1.87 17.0 17.0 17.5 18.4 0.34", "29 (5 O) 1.83 2.04 -9.6 -9.7 -10.0 -10.4 0.94", "30 (4 O) 1.81 1.87 17.5 17.3 18.0 18.9 0.74", "31 (4 O) 1.81 1.91 12.0 12.1 12.6 13.2 0.30", "32 (4 O) 1.85 1.91 21.9 21.9 22.5 24.2 0.56", "33 (5 O) 1.87 2.18 8.9 8.9 9.3 10.4 0.31", "34 (5 O) 1.86 2.08 -15.8 -16.1 -16.3 -17.0 0.69", "35 (4 O) 1.82 1.88 16.4 16.2 16.8 17.4 0.49", "36 (4 O) 1.80 1.92 -13.0 -12.9 -13.4 -14.0 0.45", "37 (5 O) 1.86 1.96 8.0 7.9 8.2 8.8 0.65", "38 (5 O) 1.88 2.01 20.0 20.1 20.6 21.8 0.04", "39 (4 O) 1.83 1.85 11.9 11.8 12.3 13.1 0.91", "40 (4 O) 1.83 1.90 12.6 12.5 13.0 13.5 0.28", "41 (4 O) 1.80 1.89 17.6 17.8 18.2 19.7 0.60", "42 (4 O) 1.82 1.91 11.9 11.8 12.3 13.1 0.85", "43 (4 O) 1.80 1.89 17.6 17.5 18.2 19.2 0.57", "44 (4 O) 1.81 1.95 23.2 23.5 24.0 24.7 0.63", "45 (4 O) 1.78 1.87 19.0 19.1 19.7 20.4 0.86", "46 (4 O) 1.85 1.91 20.3 20.1 20.9 21.7 0.50", "47 (4 O) 1.79 1.88 -20.9 -20.9 -22.0 -23.5 0.44", "48 (4 O) 1.82 1.89 19.7 19.6 20.5 21.3 0.18", "49 (4 O) 1.82 1.92 22.5 22.4 23.2 24.5 0.40", "50 (4 O) 1.79 1.92 -20.2 -20.3 -21.1 -22.0 0.80", "51 (4 O) 1.81 1.94 24.6 24.6 25.5 27.1 0.50", "52 (5 O) 1.83 2.05 -20.5 -20.7 -21.6 -22.3 0.41", "53 (5 O) 1.84 2.04 -15.7 -15.9 -16.3 -17.2 0.23"], "mean_size_of_C_Q_MHz": {"all": {"r²SCAN": 17.1, "LAK": 17.2, "HSE06": 17.8, "semicore r²SCAN": 18.7}, "the 27 with 4 O": {"r²SCAN": 17.8, "LAK": 17.8, "HSE06": 18.4, "semicore r²SCAN": 19.4}, "the 9 with 5 O": {"r²SCAN": 15.1, "LAK": 15.3, "HSE06": 15.7, "semicore r²SCAN": 16.5}}}, "⁶⁷Zn": {"columns": "the atom (and its neighbours), its shortest and longest bonds in Å, C_Q in MHz in r²SCAN, LAK, HSE06 and semicore r²SCAN, and η in r²SCAN", "rows": ["54 (4 O) 1.94 2.09 -18.4 -18.7 -19.3 -19.1 0.59", "55 (4 O) 1.96 2.17 -20.9 -21.2 -21.8 -21.9 0.75", "56 (5 O) 1.99 2.14 18.7 19.2 18.9 19.4 0.43", "57 (4 O) 1.90 2.02 17.0 17.4 17.3 17.1 0.31", "58 (4 O) 1.94 2.03 16.5 16.8 16.8 16.9 0.69", "59 (4 O) 1.95 2.07 -20.8 -21.0 -21.6 -21.0 0.71", "60 (4 O) 1.97 2.07 16.6 17.1 17.0 16.6 0.32", "61 (4 O) 1.99 2.14 -24.0 -24.5 -24.6 -24.1 0.60", "62 (5 O) 1.96 2.39 -17.9 -18.2 -18.5 -18.7 0.64", "63 (5 O) 1.94 2.23 -13.6 -13.8 -14.0 -13.8 0.68", "64 (4 O) 1.93 2.04 13.5 13.7 13.6 13.7 0.61", "65 (4 O) 1.88 2.06 30.4 30.8 30.8 30.7 0.40", "66 (4 O) 1.91 2.12 20.0 20.5 20.6 20.9 0.93", "67 (4 O) 1.93 2.04 12.8 13.1 13.2 13.2 0.70", "68 (4 O) 1.92 1.99 17.3 17.6 17.4 18.2 0.28", "69 (5 O) 1.98 2.16 -13.0 -13.4 -13.4 -14.4 0.62", "70 (5 O) 1.97 2.19 14.0 14.3 14.2 14.4 0.88", "71 (4 O) 1.94 2.01 -16.9 -17.1 -17.5 -17.6 0.91"], "mean_size_of_C_Q_MHz": {"all": {"r²SCAN": 17.9, "LAK": 18.2, "HSE06": 18.4, "semicore r²SCAN": 18.4}, "the 13 with 4 O": {"r²SCAN": 18.8, "LAK": 19.2, "HSE06": 19.3, "semicore r²SCAN": 19.3}, "the 5 with 5 O": {"r²SCAN": 15.4, "LAK": 15.8, "HSE06": 15.8, "semicore r²SCAN": 16.1}}}, "¹⁷O": {"columns": "the atom (and its neighbours), its shortest and longest bonds in Å, C_Q in MHz in r²SCAN, LAK, HSE06 and semicore r²SCAN, and η in r²SCAN", "rows": ["72 (In2Ga) 1.85 2.12 -3.47 -3.20 -3.65 -3.48 0.85", "73 (Ga3) 1.81 2.01 5.37 5.15 5.47 5.37 0.84", "74 (InGaZn) 1.83 2.14 2.82 2.65 2.94 2.82 0.27", "75 (In2Ga2) 1.85 2.36 -2.09 -1.97 -2.17 -2.10 0.71", "76 (InGa2) 1.83 2.17 5.34 4.96 5.58 5.35 0.37", "77 (InGaZn) 1.81 2.00 5.31 4.70 5.57 5.31 0.80", "78 (GaZn3) 1.92 2.01 2.32 2.24 2.35 2.31 0.67", "79 (Ga2Zn) 1.80 1.94 4.93 4.57 5.12 4.96 0.50", "80 (In3Ga) 1.86 2.32 -2.46 -2.35 -2.51 -2.47 0.90", "81 (In2Zn) 2.04 2.15 -2.76 -2.54 -2.98 -2.76 0.83", "82 (Ga3) 1.84 1.91 4.31 3.94 4.51 4.31 0.47", "83 (InGa2) 1.82 2.18 5.15 4.71 5.42 5.17 0.37", "84 (Ga2Zn) 1.83 1.97 5.41 5.16 5.55 5.42 0.39", "85 (In2Ga2) 1.83 2.59 3.29 3.05 3.44 3.30 0.89", "86 (InGa2) 1.85 2.35 5.94 5.53 6.18 5.97 0.59", "87 (Ga2Zn) 1.83 2.04 4.95 4.51 5.17 4.96 0.39", "88 (InGaZn) 1.80 2.06 4.83 4.47 5.03 4.83 0.39", "89 (InGa2) 1.80 2.35 5.78 5.37 5.99 5.81 0.37", "90 (Ga2Zn) 1.78 1.94 4.63 4.15 4.86 4.63 0.57", "91 (InGa2) 1.86 2.18 5.55 5.15 5.79 5.57 0.25", "92 (InGa2) 1.85 2.19 -3.67 -3.56 -3.74 -3.68 0.25", "93 (InGaZn) 1.82 2.07 5.82 5.50 5.96 5.81 0.36", "94 (In2Ga) 1.85 2.09 4.26 3.90 4.51 4.27 0.31", "95 (In2GaZn) 1.92 2.27 -2.68 -2.54 -2.79 -2.68 0.56", "96 (InGaZn) 1.80 2.10 4.62 4.30 4.82 4.63 0.88", "97 (In2Ga) 1.79 2.25 4.72 4.37 4.93 4.74 0.79", "98 (In2Ga) 1.94 2.09 5.65 5.24 5.89 5.64 0.34", "99 (GaZn3) 1.89 2.12 -3.24 -3.10 -3.37 -3.25 0.56", "100 (Ga2Zn) 1.88 2.03 3.89 3.70 4.01 3.89 0.26", "101 (InGa2) 1.82 2.10 5.55 5.08 5.82 5.57 0.46", "102 (Ga3) 1.85 1.93 4.48 4.24 4.64 4.50 0.33", "103 (InGa2Zn) 1.90 2.23 2.36 2.37 2.31 2.37 0.84", "104 (InGaZn) 1.90 2.10 4.62 4.35 4.73 4.61 0.55", "105 (In2Zn2) 1.90 2.22 -1.30 1.22 -1.36 -1.28 0.94", "106 (Ga2Zn) 1.84 1.94 6.08 5.69 6.27 6.09 0.21", "107 (InGa2) 1.84 2.41 5.45 5.19 5.59 5.47 0.85", "108 (In2Ga) 1.81 2.12 4.41 4.15 4.59 4.40 0.73", "109 (InGaZn2) 1.88 2.32 -2.75 -2.58 -2.85 -2.75 0.75", "110 (Ga2Zn) 1.82 1.97 -5.37 -5.08 -5.55 -5.39 0.93", "111 (InGa2) 1.85 2.08 6.37 5.91 6.62 6.38 0.53", "112 (InGaZn) 1.81 2.06 5.26 4.86 5.51 5.27 0.86", "113 (Ga3) 1.89 1.92 5.78 5.35 6.03 5.80 0.62", "114 (Ga2Zn) 1.82 1.96 -4.25 -4.01 -4.43 -4.27 0.93", "115 (Ga2Zn2) 1.88 2.14 1.78 -1.66 1.88 1.79 0.96", "116 (Ga2Zn) 1.85 1.95 5.33 5.01 5.51 5.34 0.30", "117 (InGaZn) 1.83 2.16 6.38 5.95 6.59 6.38 0.52", "118 (In2Ga2) 1.91 2.38 3.94 3.84 3.97 3.94 0.81", "119 (InGaZn) 1.86 2.14 2.70 2.60 2.76 2.69 0.89", "120 (Ga2Zn2) 1.93 2.16 -1.15 -1.18 -1.10 -1.13 0.80", "121 (In2Ga) 1.83 2.18 4.61 4.25 4.80 4.61 0.69", "122 (InGa2) 1.84 2.26 6.03 5.59 6.29 6.05 0.72", "123 (Ga2Zn2) 1.84 2.09 -2.61 -2.51 -2.72 -2.63 0.56", "124 (InGa2) 1.84 2.27 -3.76 -3.50 -3.94 -3.77 0.82", "125 (InGa2Zn) 2.00 2.19 -1.61 -1.50 -1.75 -1.61 0.58", "126 (InGa2) 1.82 2.10 3.90 3.54 4.09 3.91 0.66", "127 (InGaZn) 1.82 2.14 4.75 4.40 4.96 4.75 0.73", "128 (In2GaZn) 1.95 2.31 2.18 2.05 2.19 2.15 0.86", "129 (InGaZn2) 1.86 2.15 -2.89 -2.82 -2.93 -2.89 0.65", "130 (Ga3Zn) 1.91 2.08 -2.13 -2.04 -2.18 -2.12 0.42", "131 (Ga2) 1.79 1.87 -5.40 -5.02 -5.62 -5.42 0.81", "132 (Ga2Zn) 1.83 1.92 -4.20 -4.00 -4.37 -4.21 0.83", "133 (InGa2) 1.81 2.13 4.24 3.94 4.42 4.25 0.49", "134 (In2Ga) 1.85 2.18 2.73 2.60 2.84 2.74 0.72", "135 (In2GaZn) 1.85 2.39 4.00 3.78 4.17 3.99 0.76", "136 (InGa2Zn) 1.88 2.46 -2.15 -2.09 -2.23 -2.17 0.31", "137 (Ga3) 1.84 1.98 5.64 5.20 5.88 5.66 0.45", "138 (In3Zn) 1.96 2.24 -2.06 -1.88 -2.20 -2.05 0.83", "139 (In2Zn) 1.98 2.10 5.66 5.18 5.92 5.65 0.58", "140 (InGaZn) 1.85 2.04 4.55 4.24 4.71 4.55 0.16", "141 (Ga3) 1.89 1.93 4.64 4.36 4.82 4.65 0.61", "142 (InGa2) 1.87 2.19 5.72 5.37 5.95 5.74 0.46", "143 (InGaZn2) 1.88 2.37 -2.54 -2.41 -2.65 -2.55 0.79", "144 (InGaZn2) 1.91 2.39 4.62 4.25 4.82 4.62 0.60", "145 (InZn3) 1.96 2.08 -2.43 -2.25 -2.57 -2.41 0.85", "146 (InGaZn2) 1.81 2.24 2.00 1.85 2.16 2.01 0.32", "147 (In4) 2.10 2.23 -2.35 -2.22 -2.44 -2.32 0.49", "148 (InGaZn) 1.81 2.12 3.97 3.58 4.22 3.98 0.61", "149 (In3) 2.07 2.20 4.59 4.27 4.79 4.58 0.85", "150 (Ga2Zn) 1.83 1.95 4.68 4.42 4.81 4.68 0.55", "151 (InGa2) 1.82 2.10 5.48 5.17 5.71 5.49 0.43", "152 (InGaZn) 1.80 2.07 -5.11 -4.80 -5.38 -5.13 0.69", "153 (Ga2Zn) 1.84 2.03 5.15 4.76 5.41 5.18 0.55", "154 (In2Zn) 1.91 2.09 4.61 4.22 4.89 4.62 0.26", "155 (GaZn3) 1.91 2.08 1.34 1.27 1.40 1.34 0.78", "156 (InGaZn2) 1.92 2.19 1.35 1.27 1.36 1.36 0.55", "157 (In2GaZn) 1.99 2.23 4.97 4.64 5.20 4.96 0.48", "158 (In2Ga) 1.87 2.10 5.60 5.14 5.86 5.60 0.24", "159 (InGaZn) 1.84 2.13 4.69 4.37 4.88 4.69 0.49", "160 (InGa2) 1.83 2.21 4.48 4.14 4.70 4.50 0.31", "161 (InGa2) 1.83 2.17 5.55 5.17 5.77 5.55 0.54", "162 (In2Ga2) 1.87 2.38 2.47 2.26 2.66 2.47 0.61", "163 (InGaZn2) 1.88 2.32 -2.03 -1.89 -2.19 -2.05 0.77", "164 (InGa2Zn) 1.86 2.23 4.44 4.26 4.56 4.43 0.20", "165 (Ga3) 1.86 1.89 5.67 5.28 5.87 5.69 0.38", "166 (Ga2Zn) 1.84 1.93 6.20 5.87 6.35 6.21 0.49", "167 (InGa2) 1.84 2.18 5.72 5.25 6.01 5.73 0.73", "168 (InGa2) 1.81 2.35 -4.99 -4.68 -5.16 -5.00 0.90", "169 (InGa2Zn) 1.82 2.16 -2.35 -2.20 -2.50 -2.37 0.44", "170 (Ga2Zn2) 1.89 2.04 -1.87 -1.80 -1.97 -1.89 0.77"], "mean_size_of_C_Q_MHz": {"all": {"r²SCAN": 4.11, "LAK": 3.84, "HSE06": 4.28, "semicore r²SCAN": 4.12}, "the 65 with 3 metals": {"r²SCAN": 4.89, "LAK": 4.56, "HSE06": 5.09, "semicore r²SCAN": 4.9}, "the 33 with 4 metals": {"r²SCAN": 2.54, "LAK": 2.4, "HSE06": 2.64, "semicore r²SCAN": 2.54}}}, "run_times": ["r²SCAN ground state, with core levels and field gradients, in VASP (171 atoms): 551 s on 16 vCPUs (AMD EPYC).", "LAK ground state, with core levels and field gradients, in VASP (171 atoms): 712 s on 16 vCPUs (Intel Xeon).", "HSE06 ground state, with core levels and field gradients, in VASP (171 atoms): 4,119 s on 16 vCPUs (AMD EPYC).", "semicore r²SCAN ground state, with core levels and field gradients, in VASP (171 atoms): 2,657 s on 16 vCPUs (Intel Xeon)."]}